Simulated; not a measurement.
{"formula": "La2Cu3", "space_group": "Cmcm", "property": "magnetic moments under pressure", "method": {"name": "r²SCAN, from cells of slightly less and more volume with the shape and atoms relaxed, at 0 K", "program": "dft", "known_error": "In our tests of r²SCAN on three strongly magnetic metals, the net moment's fall with pressure was within 12% of the measured one in two of them, but three times too small in YFe₂, and in 29 crystals whose d ln m/d ln V was 1 or more, another meta-GGA found no magnetic order in half, and typically differed by a factor of two in the rest."}, "caution": "The crystal's structure or ground state is in some doubt; see the notes after the results.", "structure": {"cell": {"a": 3.873, "b": 26.856, "c": 4.317}, "sites": [["La", "4c", 0, 0.069, 0.25], ["La", "4c", 0, 0.7983, 0.25], ["Cu", "4c", 0, 0.3846, 0.25], ["Cu", "4c", 0, 0.4769, 0.25], ["Cu", "4c", 0, 0.6642, 0.25]], "relaxed_in": "r²SCAN", "starting_structure": "a calculated one from the Alexandria database"}, "values": {"log_moment_slope_with_log_volume": 1.1, "hydrostatic_bulk_modulus_GPa": 55.1}, "ground_state": {"method": "r²SCAN", "program": "dft", "energy_above_hull_meV_per_atom": 9, "magnetic_order": "ferromagnetic", "kind_of_order_is_decided_in_this_method": false}, "notes_on_the_results": {"notes": ["With 2% less and more volume (steps of 0.02 in ln V), and the shape and atoms relaxed, in the same magnetic order, the pressure changes by +1.14 and −1.07 GPa, which is a bulk modulus of 55.1 GPa. Each 1% of volume changes a by 0.51%, b by 0.37% and c by 0.11%.", "The integral of the spin density's size, which is 0.09 μB per atom, changes by −2.43% when squeezed and by +1.99% when stretched, so d ln m/d ln V is 1.10. The net moment changes by −0.003 and +0.001 μB per formula unit.", "The remaining notes are on the crystal's structure and ground state.", "The magnetic order is undecided, since a rougher run with opposed spins, which are slight within the atomic spheres, ended near or below parallel spins and wasn't followed up. DFT often gives a metal weak moments that the real one lacks, so this one's may not be real."]}, "run_times": {"this_property": ["r²SCAN relaxation in a fixed cell, 8 runs (10 atoms, 560 k-points, spin-polarised): from 25 s (1 step) to 2.7 min (3 steps) on 16 vCPUs, summing to 11 min."]}}